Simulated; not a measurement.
{"what": "The passage of one Mn atom through monolayer 1H-MoSe₂ with one Se vacancy in the upper face.", "series": ["Metals through monolayer 1H-MoSe₂ with one Se vacancy in the upper face (the metal changes)", "Mn through openings in monolayer 1H-MoSe₂ (the opening changes)", "Mn through sheets with one chalcogen vacancy in the upper face (the sheet changes)"], "method": "Plane-wave PAW DFT in our DFT code, with a smooth cutoff about 480 eV, Gaussian smearing of 0.01 eV, a dipole correction and a search for lower electronic states at each minimum and top. Structures, and every value that names no other method, are from r²SCAN+rVV10 on Γ alone, at its own lattice constant. The values of HSE06+rVV10, rev-vdW-DF2, RPBE are single points at those structures, and not their own minima or saddles. HSE06's rVV10 has our DFT code's own fitted damping. RPBE has no dispersion. Each value under energies includes the change that r²SCAN+rVV10 gave on a Γ-centred 3×3 k-mesh. The periodic cell is neutral, with one guest, and the sheet free-standing, with no substrate, metal film or field. Energies are static, with no zero-point or thermal terms, and with collinear spin and no spin–orbit coupling.", "search": "The learned potential PET-MAD-S 1.6 proposed the structures: it dropped the atom on up to ten spots of each face (or of one, where they're alike) and put it at 16 random places in the sheet, all within 2.5 Å of the defect's middle, and relaxed 14 ways through, of which 3 had their minima relaxed in DFT. The minima and tops given here were then relaxed in r²SCAN+rVV10, with every atom free and the cell fixed, the tops by a climbing elastic band. The atom was also dropped into the widest channel, and straight over the potential's best landing, in r²SCAN+rVV10 itself. The path is the lowest over all those hops, which may be joined through copies by symmetry. Hops that looked far lower than the highest weren't climbed. No path was tried on which the atom stays behind in place of one of the sheet's, so a lower route may exist.", "lab_check": "The barriers are unchecked, as we found no measured one for a metal's passage through a known opening. Against related measurements, mostly on supported sheets or bulk crystals, r²SCAN+rVV10 missed two of our marks. Taking a top under the free atom's energy plus 0.3 eV as passable, it gave 4 of 5 reported outcomes (3 of them inferred with DFT's help), but not the only one that was blocked, Au at bilayer silica. For K on graphene it gave a binding 46% (0.46 eV) stronger, and a height just over 7% lower, than those on graphite, against marks of 25% and 7%. It met our marks on 6 bond lengths in graphene's holes (1.2% off on average; 4 are EXAFS fits of N-doped carbon powders) and on adatoms' sites and magnetism (5 of 6 right, but not Co's site).", "known_errors": "The search can miss a lower path or minimum. A second one, with other random starts and twice the effort, moved 5 of 58 random cases' barriers by over 0.1 eV: one down by 0.4 eV (53%), and four up by 8 to 14%. Another learned potential led DFT to a barrier over 0.1 eV lower in 2 of 27 (by 4 to 5%), and to such a deeper minimum in 1 of 28 (by 7% of its binding). Cells about twice as large moved 10 barriers by 0.05 eV on average (1.5% of their mean, but 45% of the smallest), and their binding energies by up to 7%, though the cases that depend most on the k-mesh weren't among them. In 4 cases VASP, on the same structures, differed by up to 0.02 eV in the barrier (at most 8%) and up to 0.13 eV in the binding energy (29% of that one).", "definitions": "A minimum counts if the guest has pulled none of the sheet's atoms from its place and lies within 3.3 Å of the defect's axis, or else only where no other was found. A landing is the lowest such one that an atom dropped from that side relaxed into, which can lie within the sheet, or at which the proposed paths stopped at over 2.2 Å from the middle on that side, if the way from there has the same top. A barrier is the path's top over that landing, so it leaves out the energy to get away again afterwards. The binding energy is the free atom's and the empty sheet's, less that of the deepest minimum that counts, which needn't lie on the path. A height is over the sheet's middle plane, as that lies about the atom. The solid metal is Mn started in its antiferromagnetic γ form, which in r²SCAN+rVV10 slides to bcc.", "empty_sheet": {"cell": "Mo27Se53", "unstrained_lattice_constant_A": 3.304, "faces_are_alike": false, "widest_straight_channel_radius_to_the_nuclei_A": 1.83, "cell_moment_muB": {"r²SCAN+rVV10": 0.0, "HSE06+rVV10": 0.0, "rev-vdW-DF2": 0.0, "RPBE": 0.0}, "highest_filled_and_lowest_empty_level_from_the_upper_vacuum_eV": {"r²SCAN+rVV10": [-5.6, -4.42], "HSE06+rVV10": [-5.84, -4.23]}, "about": "This is the lowest form that was found from starts near the plain cut. One whose atoms have hopped to other sites could be lower.", "largest_move_as_the_opening_relaxed_A": 0.16}, "free_atom_moment_muB": {"r²SCAN+rVV10": 5.0, "HSE06+rVV10": 5.0, "rev-vdW-DF2": 5.0, "RPBE": 5.0}, "outcome": "In r²SCAN+rVV10 the cell's moment is 3 μB at the upper landing and 1 at the top, so the barrier assumes that the spin changes freely on the way.", "energies": {"barrier_from_above_eV": {"r²SCAN+rVV10": 3.31, "HSE06+rVV10": 3.93, "rev-vdW-DF2": 2.46, "RPBE": 2.84}, "barrier_from_below_eV": {"r²SCAN+rVV10": 1.31, "HSE06+rVV10": 1.95, "rev-vdW-DF2": 0.09, "RPBE": 0.66}, "binding_energy_eV": {"r²SCAN+rVV10": 3.53, "HSE06+rVV10": 3.41, "rev-vdW-DF2": 3.4, "RPBE": 2.83}, "top_over_the_free_atom_eV": {"r²SCAN+rVV10": -0.22, "HSE06+rVV10": 0.52, "rev-vdW-DF2": -0.94, "RPBE": 0.01}, "deepest_minimum_over_the_solid_metal_eV": {"r²SCAN+rVV10": -0.08}, "top_over_the_solid_metal_eV": {"r²SCAN+rVV10": 3.23}, "deepest_minimum_over_an_adatom_on_the_perfect_sheet_eV": {"r²SCAN+rVV10": -2.65, "HSE06+rVV10": -2.74, "rev-vdW-DF2": -2.79, "RPBE": -2.66}, "top_over_an_adatom_on_the_perfect_sheet_eV": {"r²SCAN+rVV10": 0.66, "HSE06+rVV10": 1.2, "rev-vdW-DF2": -0.32, "RPBE": 0.18}}, "agreement": {"barrier_from_above": "The 4 functionals span 1.47 eV (44% of r²SCAN+rVV10's value), and agree on the sign.", "binding_energy": "The 4 functionals span 0.70 eV (20% of r²SCAN+rVV10's value), and agree on the sign.", "top_over_the_free_atom": "The 4 functionals span 1.46 eV (664% of r²SCAN+rVV10's value), and differ in sign."}, "rates": {"about": "log₁₀ of the passages a second of an atom at the upper landing, by Arrhenius's law with an assumed, and not calculated, attempt frequency of 10¹³ per second. It leaves out getting away on the far side, and the atom's leaving by easier ways.", "at_100_C": {"r²SCAN+rVV10": -31.7, "HSE06+rVV10": -40.1, "rev-vdW-DF2": -20.2, "RPBE": -25.4, "spread_in_decades": 19.9}, "at_400_C": {"r²SCAN+rVV10": -11.8, "HSE06+rVV10": -16.4, "rev-vdW-DF2": -5.4, "RPBE": -8.3, "spread_in_decades": 11.0}}, "landing_from_above": {"height_A": 1.85, "nearest_neighbours_A": {"Mo": [2.65, 2.65, 2.65]}, "guest_hirshfeld_moment_muB": 4.08, "guest_bader_charge_e": 0.6, "largest_move_of_a_sheet_atom_A": 0.09, "cell_moment_muB": {"r²SCAN+rVV10": 3.0, "HSE06+rVV10": 3.0, "rev-vdW-DF2": 3.0, "RPBE": 3.0}, "highest_filled_and_lowest_empty_level_from_the_upper_vacuum_eV": {"r²SCAN+rVV10": [-5.34, -4.11], "HSE06+rVV10": [-5.61, -3.95]}}, "landing_from_below": {"height_A": -3.34, "nearest_neighbours_A": {"Se": [2.6, 2.61, 2.63]}, "guest_hirshfeld_moment_muB": 5.34, "guest_bader_charge_e": 0.73, "largest_move_of_a_sheet_atom_A": 0.13, "cell_moment_muB": {"r²SCAN+rVV10": 7.0, "HSE06+rVV10": 7.0, "rev-vdW-DF2": 5.0, "RPBE": 5.0}, "highest_filled_and_lowest_empty_level_from_the_upper_vacuum_eV": {"r²SCAN+rVV10": [-4.92, -4.29], "HSE06+rVV10": [-5.17, -4.11]}}, "top_of_the_path": {"height_A": -0.31, "nearest_neighbours_A": {"Mo": [2.32, 2.33, 2.33], "Se": [2.38, 2.39, 2.44, 2.52, 2.6]}, "guest_hirshfeld_moment_muB": 2.13, "guest_bader_charge_e": 0.54, "sheet_bonds_opened": ["Mo–Se from 2.51 to 3.16 Å"], "largest_move_of_a_sheet_atom_A": 0.5, "cell_moment_muB": {"r²SCAN+rVV10": 1.0, "HSE06+rVV10": 1.0, "rev-vdW-DF2": 1.0, "RPBE": 1.0}, "highest_filled_and_lowest_empty_level_from_the_upper_vacuum_eV": {"r²SCAN+rVV10": [-5.04, -4.7], "HSE06+rVV10": [-5.38, -4.57]}, "energy_of_bending_the_sheet_alone_eV": 3.28}, "path": {"about": "From above to below, in r²SCAN+rVV10, without the finer mesh. Energies count from the landing from above, and the images' include the smearing's entropy.", "steps": [{"minimum_eV": 0.0, "height_A": 1.85, "nearest_neighbours_A": {"Mo": [2.65, 2.65, 2.65]}}, {"hop": "climbed", "top_eV": 3.28, "images_height_A": [1.85, 1.32, 0.32, -0.31, -0.86, -2.03, -3.21, -3.54, -3.43], "images_eV": [0.0, 1.15, 2.44, 3.28, 3.13, 2.98, 2.21, 2.2, 2.14], "images_cell_moment_muB": [3.0, 3.0, 1.0, 1.0, 1.0, 3.0, 5.0, 5.0, 5.0]}, {"minimum_eV": 2.14, "height_A": -3.43, "nearest_neighbours_A": {"Se": [2.63, 2.63, 2.64]}}, {"hop": "climbed", "top_eV": 3.23, "images_height_A": [-3.43, -2.53, -1.75, -0.98, -0.75, -0.84, -0.85, -0.6], "images_eV": [2.14, 2.89, 3.06, 3.23, 3.1, 3.19, 2.96, 2.72], "images_cell_moment_muB": [5.0, 3.0, 3.0, 3.0, 1.0, 1.0, 3.0, 1.0], "its_dips_relaxed": [{"minimum_eV": 3.09, "height_A": -0.77, "nearest_neighbours_A": {"Se": [2.34, 2.34, 2.48, 2.5], "Mo": [2.43, 2.51, 2.6]}}]}, {"minimum_eV": 2.72, "height_A": -0.6, "nearest_neighbours_A": {"Mo": [2.32, 2.9, 3.03], "Se": [2.33, 2.38, 2.39, 2.41]}}, {"hop": "climbed", "top_eV": 3.1, "images_height_A": [-0.6, -0.77, -1.02, -1.48, -2.07, -2.65, -3.32], "images_eV": [2.72, 2.88, 3.1, 2.9, 2.82, 2.45, 1.99], "images_cell_moment_muB": [1.0, 1.0, 3.0, 3.0, 3.0, 3.0, 5.0]}, {"minimum_eV": 1.99, "height_A": -3.34, "nearest_neighbours_A": {"Se": [2.6, 2.61, 2.63]}}], "crosses_this_far_from_the_axis_A": 1.9, "higher_paths_tops_eV": [3.65, 3.77, 3.96]}, "structures": {"about": "Cartesian positions in Å, from r²SCAN+rVV10, of the guest and of 24 of the sheet's atoms about its way.", "cell": [[14.866, 8.583, 0.0], [-14.866, 8.583, 0.0], [0.0, 0.0, 17.0]], "empty": ["Mo 3.26 -1.88 -0.04", "Mo 1.57 0.90 -0.10", "Se 3.19 0.00 1.62", "Se 3.29 0.02 -1.70", "Mo -1.57 0.90 -0.10", "Se 0.00 0.00 -1.81", "Se -1.60 2.76 1.62", "Se -1.66 2.84 -1.70", "Mo 0.00 3.77 -0.04", "Se 1.60 2.76 1.62", "Se 1.66 2.84 -1.70", "Mo -1.64 -4.75 0.00", "Mo -3.26 -1.88 -0.04", "Se -1.59 -2.76 1.62", "Se -1.63 -2.86 -1.70", "Mo 1.64 -4.75 0.00", "Mo 0.00 -1.81 -0.10", "Se 1.59 -2.76 1.62", "Se 1.63 -2.86 -1.70", "Se -4.91 -2.83 1.65", "Se -4.95 -2.86 -1.65", "Mo -4.93 0.95 0.00", "Se -3.19 0.00 1.62", "Se -3.29 0.02 -1.70"], "landing_from_above": ["Mn -0.01 -0.01 1.74", "Mo 3.29 -1.90 -0.03", "Mo 1.64 0.94 -0.11", "Se 3.21 -0.01 1.63", "Se 3.33 -0.01 -1.72", "Mo -1.64 0.95 -0.12", "Se 0.00 0.00 -1.77", "Se -1.60 2.79 1.62", "Se -1.66 2.89 -1.72", "Mo 0.00 3.80 -0.03", "Se 1.60 2.79 1.62", "Se 1.66 2.89 -1.71", "Mo -1.65 -4.75 0.00", "Mo -3.29 -1.90 -0.03", "Se -1.61 -2.78 1.62", "Se -1.67 -2.88 -1.72", "Mo 1.65 -4.75 0.00", "Mo 0.00 -1.89 -0.12", "Se 1.61 -2.78 1.62", "Se 1.67 -2.88 -1.72", "Se -4.93 -2.85 1.65", "Se -4.97 -2.87 -1.65", "Mo -4.94 0.95 0.00", "Se -3.21 -0.01 1.63", "Se -3.33 -0.01 -1.72"], "landing_from_below": ["Mn -0.01 -1.94 -3.47", "Mo 3.30 -1.88 -0.06", "Mo 1.59 0.89 -0.10", "Se 3.19 -0.01 1.61", "Se 3.32 0.03 -1.71", "Mo -1.64 0.97 -0.15", "Se -0.02 0.06 -1.82", "Se -1.61 2.77 1.62", "Se -1.68 2.91 -1.73", "Mo 0.00 3.78 -0.03", "Se 1.59 2.74 1.62", "Se 1.67 2.85 -1.68", "Mo -1.63 -4.77 -0.02", "Mo -3.30 -1.87 -0.04", "Se -1.56 -2.75 1.55", "Se -1.71 -2.89 -1.73", "Mo 1.65 -4.77 -0.02", "Mo 0.06 -1.87 -0.19", "Se 1.61 -2.77 1.58", "Se 1.73 -2.92 -1.77", "Se -4.91 -2.83 1.66", "Se -4.99 -2.86 -1.65", "Mo -4.95 0.96 0.00", "Se -3.20 0.02 1.60", "Se -3.35 0.02 -1.73"], "top_of_the_path": ["Mn -1.63 -1.02 -0.45", "Mo 3.41 -1.92 0.01", "Mo 1.69 0.87 -0.07", "Se 3.26 -0.03 1.67", "Se 3.38 -0.01 -1.68", "Mo -1.65 1.30 -0.21", "Se 0.03 0.05 -1.78", "Se -1.62 2.89 1.66", "Se -1.65 3.09 -1.85", "Mo 0.00 3.83 -0.03", "Se 1.59 2.74 1.63", "Se 1.68 2.85 -1.66", "Mo -1.66 -4.79 -0.04", "Mo -3.65 -2.13 -0.13", "Se -1.57 -2.70 1.43", "Se -1.83 -2.97 -1.82", "Mo 1.68 -4.73 0.04", "Mo 0.48 -1.85 0.02", "Se 1.82 -2.85 1.80", "Se 1.79 -2.90 -1.72", "Se -5.07 -2.92 1.71", "Se -5.21 -2.99 -1.80", "Mo -4.98 0.96 -0.07", "Se -3.17 -0.03 1.40", "Se -3.38 0.01 -1.81"]}, "run_times": ["relaxation with r²SCAN+rVV10 in our DFT code (3 atoms): 7 s on 8 vCPUs (AMD EPYC).", "starting structures, relaxed by the learned potential PET-MAD-S 1.6 (80 atoms): 46 s on 4 vCPUs (AMD EPYC).", "r²SCAN+rVV10 relaxations in our DFT code, with searches for lower electronic states, 32 runs (80 to 81 atoms): 147 to 3,450 s each on 16 vCPUs (AMD EPYC, Intel Xeon).", "a search for resting places and paths, by the learned potential PET-MAD-S 1.6 (81 atoms): 1,726 s on 8 vCPUs (AMD EPYC).", "r²SCAN+rVV10 climbing elastic band in our DFT code, with a search for lower electronic states at its top, 6 runs (81 atoms): 1,987 to 6,529 s each on 16 vCPUs (AMD EPYC).", "single points in our DFT code, with searches for lower electronic states, by r²SCAN+rVV10, rev-vdW-DF2, RPBE, 5 runs (1 to 81 atoms): 38 to 3,909 s each on 16 vCPUs (AMD EPYC, Intel Xeon).", "HSE06+rVV10 single point in our DFT code, started from r²SCAN+rVV10's, with searches for lower electronic states, 3 runs (81 atoms): 62 to 80 s each on one H100.", "single points in our DFT code, with searches for lower electronic states, by r²SCAN+rVV10 (80 atoms): 225 s on 16 vCPUs (AMD EPYC).", "HSE06+rVV10 single point in our DFT code, started from r²SCAN+rVV10's, with searches for lower electronic states, 2 runs (1 to 80 atoms): 14 to 53 s each on one H200.", "r²SCAN+rVV10 relaxation of the solid metal in our DFT code (2 atoms): 13 s on 8 vCPUs (AMD EPYC)."]}